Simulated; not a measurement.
{"pair": "H–Pt", "atomic_numbers": [1, 78], "series": ["Short-range repulsion between H and another atom", "Short-range repulsion between Pt and another atom"], "about": "The energy of two neutral atoms as they're pushed together, over that of the separate atoms in the same method. It sets how an ion scatters and slows in plasma etching, sputtering and implantation. Each value is that of the lowest electronic state found with the nuclei at rest. A real collision can be too fast to stay in that state, and can eject electrons, and in a solid the neighbours change the last few eV.", "method": "All-electron calculations in PySCF, spin-unrestricted, with scalar relativity (spin-free X2C), Gaussian nuclei, density fitting and no spin–orbit coupling. The basis is Dyall's uncontracted all-electron triple-zeta one, to which we added even-tempered diffuse functions, and d and f functions in its gaps. It has no counterpoise correction. Of the functionals, r²SCAN is the main one, and only ωB97M-V has a term for dispersion.", "search": "At each distance r²SCAN searched the spins and the numbers of filled σ, π, δ and φ orbitals, in the like double-zeta basis, with real orbitals and the symmetry C2v. It moved one electron at a time, tried the neighbouring distances' configurations and orbitals, and tried opposite spins on the two atoms. The other methods ranked up to twelve of its configurations within 2 eV of its lowest, in that basis. Its own lowest few and each of theirs were then run in the triple-zeta basis, where each method gives its lowest. They all start from r²SCAN's orbitals, so they can miss a state that it puts higher or lacks, as where Hartree–Fock would part the two spins further, or slide into another of the same symmetry. No solution's stability was tested, so one may be a saddle point, and too high. For each free atom, up to eight within 2 eV were run in every method. A d-block atom was also run from every high-spin filling of its s and d orbitals, and of their hybrids. Under about 100 eV, Hartree–Fock then made a like search of its own for the pair, and gives the lower of its two results. MP2 and CCSD(T) weren't run on that search's states.", "correlated_methods": "CCSD(T) is unrestricted MP2 in the triple-zeta basis, plus the difference between CCSD(T) and MP2 in the double-zeta one, without its highest empty orbitals. For the pair it's the lowest over the configurations that are lowest in r²SCAN, ωB97M-V or MP2. A run with an amplitude over 0.6 has broken down, and isn't counted, for the pair or for an atom. CCSD(T) also needs the same Hartree–Fock determinant in both bases. So under 100 eV it isn't given where a jump in the difference between their MP2 correlation energies suggests otherwise, as at about 0.2% of points. MP2 and CCSD(T) correlate the outer 33 of the 79 electrons, and are given only at distances where a gap still lies between those and the rest. In MP2 tests of four heavy pairs that freeze shallow shells, that raised the repulsion by up to 4% at 20 to 110 eV, and by up to 16% at a few eV.", "formulas": "ZBL, Kr–C and Molière aren't calculations of this pair. They're the general screened Coulomb formulas that simulators of sputtering and implantation use, with the last two on Firsov's screening length, as in SDTrimSP's manual (Mutzke et al., report IPP 2019-02).", "numerical_checks": "A sample of 89 pairs was searched again, about twice as widely. Atoms with open d shells are the hardest to search, and there is one such atom in 39 of those pairs, and two in 14. Of the sample's 1845 distances, the second search was over 0.05 eV lower at 5 (at worst by 0.08 eV, for Mg–La at 2.2 Å, or 4% of its energy of 2.11 eV), and the first at 4 (at worst by 0.12 eV, for Br–Zr at 2 Å, or 7.1% of its energy of -1.67 eV). At 24 test geometries of 12 pairs, a much finer grid, exact integrals on the same density, and dropping fewer nearly dependent functions each moved r²SCAN's repulsion by at most 0.004 eV, and at most 0.7%.", "lab_check": "This sort of pair hasn't been checked against measurements, which we have only for pairs of noble gases. Pairs of noble gases missed our check against 26 curves of 14 pairs, which were fitted to the scattering of fast beams between 1954 and 1974, and mostly come from one review (Leonas, Sov. Phys. Usp. 15, 266 (1973)). At the middles of those curves, from 0.4 to 78 eV, r²SCAN's closest approach is off by a mean 5.4% (the mark was 5%, the signed mean is +3.7% and the worst 13%), CCSD(T)'s by 5.4% and the ZBL formula's by 9.7%. In its changes between pairs, of a mean 0.61 Å, r²SCAN is off by 21% (the mark was a third), with the right sign in 219 of the 222 over 0.1 Å.", "doubts": ["All the methods lack spin–orbit coupling, which is strong in Pt. In rough tests of six pairs with W, Pt, Pb or Bi (smeared r²SCAN without spin, in the double-zeta basis), it raised the repulsion by 8 to 48% at 2 to 5 eV, and moved it by up to 5% near 35 eV, and by at most 0.6% over 200 eV. So the last few eV are probably too low, and the free atom's spin needn't be the real one's."], "free_atoms_in_r²SCAN": {"H": {"spin": 1, "highest_filled_level_eV": -8.03}, "Pt": {"spin": 2, "highest_filled_level_eV": -5.54}}, "energies_eV": [{"distance_Å": 0.07, "r²SCAN": 8432.1, "LDA": 8431.7, "PBE0": 8431.6, "ωB97M-V": 8431.7, "Hartree–Fock": 8432.2, "MP2": 8430.8, "CCSD(T)": 8430.9, "ZBL": 9331.9, "Kr–C": 8888.5, "Molière": 8473.6}, {"distance_Å": 0.1, "r²SCAN": 4796.6, "LDA": 4795.9, "PBE0": 4796.1, "ωB97M-V": 4796.1, "Hartree–Fock": 4796.6, "MP2": 4795.3, "CCSD(T)": 4795.4, "ZBL": 5422.8, "Kr–C": 5060.6, "Molière": 4840.0}, {"distance_Å": 0.125, "r²SCAN": 3276.6, "LDA": 3275.8, "PBE0": 3276.1, "ωB97M-V": 3276.2, "Hartree–Fock": 3276.6, "MP2": 3275.3, "CCSD(T)": 3275.5, "ZBL": 3758.8, "Kr–C": 3460.6, "Molière": 3315.6}, {"distance_Å": 0.15, "r²SCAN": 2338.5, "LDA": 2337.9, "PBE0": 2338.1, "ωB97M-V": 2338.1, "Hartree–Fock": 2338.5, "MP2": 2337.1, "CCSD(T)": 2337.2, "ZBL": 2735.1, "Kr–C": 2492.1, "Molière": 2392.8}, {"distance_Å": 0.2, "r²SCAN": 1295.8, "LDA": 1295.7, "PBE0": 1295.7, "ωB97M-V": 1295.6, "Hartree–Fock": 1295.8, "MP2": 1294.4, "CCSD(T)": 1294.5, "ZBL": 1590.7, "Kr–C": 1430.2, "Molière": 1386.3}, {"distance_Å": 0.25, "r²SCAN": 789.4, "LDA": 789.3, "PBE0": 789.4, "ωB97M-V": 789.3, "Hartree–Fock": 789.7, "MP2": 788.1, "CCSD(T)": 788.2, "ZBL": 1003.7, "Kr–C": 895.6, "Molière": 885.0}, {"distance_Å": 0.3, "r²SCAN": 517.9, "LDA": 517.6, "PBE0": 518.0, "ωB97M-V": 517.9, "Hartree–Fock": 518.7, "MP2": 516.8, "CCSD(T)": 517.0, "ZBL": 668.8, "Kr–C": 593.3, "Molière": 603.2}, {"distance_Å": 0.35, "r²SCAN": 356.3, "LDA": 355.8, "PBE0": 356.4, "ωB97M-V": 356.3, "Hartree–Fock": 357.4, "MP2": 355.3, "CCSD(T)": 355.7, "ZBL": 463.8, "Kr–C": 409.1, "Molière": 430.4}, {"distance_Å": 0.4, "r²SCAN": 251.7, "LDA": 251.1, "PBE0": 251.8, "ωB97M-V": 251.8, "Hartree–Fock": 253.1, "MP2": 250.9, "CCSD(T)": 251.3, "ZBL": 331.8, "Kr–C": 290.6, "Molière": 317.4}, {"distance_Å": 0.45, "r²SCAN": 180.7, "LDA": 180.1, "PBE0": 180.8, "ωB97M-V": 180.8, "Hartree–Fock": 182.1, "MP2": 179.9, "CCSD(T)": 180.3, "ZBL": 243.5, "Kr–C": 211.5, "Molière": 239.7}, {"distance_Å": 0.5, "r²SCAN": 131.2, "LDA": 130.6, "PBE0": 131.3, "ωB97M-V": 131.2, "Hartree–Fock": 132.6, "MP2": 130.4, "CCSD(T)": 130.8, "ZBL": 182.4, "Kr–C": 157.0, "Molière": 184.3}, {"distance_Å": 0.6, "r²SCAN": 70.79, "LDA": 70.24, "PBE0": 70.87, "ωB97M-V": 70.81, "Hartree–Fock": 72.14, "MP2": 70.15, "CCSD(T)": 70.48, "ZBL": 107.6, "Kr–C": 90.78, "Molière": 113.2}, {"distance_Å": 0.7, "r²SCAN": 38.71, "LDA": 38.14, "PBE0": 38.8, "ωB97M-V": 38.76, "Hartree–Fock": 40.16, "MP2": 38.18, "CCSD(T)": 38.46, "ZBL": 66.83, "Kr–C": 55.19, "Molière": 72.02}, {"distance_Å": 0.8, "r²SCAN": 20.74, "LDA": 20.15, "PBE0": 20.88, "ωB97M-V": 20.84, "Hartree–Fock": 22.35, "MP2": 20.29, "CCSD(T)": 20.54, "ZBL": 43.12, "Kr–C": 34.88, "Molière": 46.88}, {"distance_Å": 0.9, "r²SCAN": 10.3, "LDA": 9.681, "PBE0": 10.46, "ωB97M-V": 10.44, "Hartree–Fock": 12.02, "MP2": 9.89, "CCSD(T)": 10.14, "ZBL": 28.65, "Kr–C": 22.7, "Molière": 31.04}, {"distance_Å": 1.0, "r²SCAN": 4.098, "LDA": 3.46, "PBE0": 4.275, "ωB97M-V": 4.256, "Hartree–Fock": 5.882, "MP2": 3.735, "CCSD(T)": 3.984, "ZBL": 19.49, "Kr–C": 15.12, "Molière": 20.81}, {"distance_Å": 1.1, "r²SCAN": 0.409, "LDA": -0.237, "PBE0": 0.602, "ωB97M-V": 0.577, "Hartree–Fock": 2.224, "MP2": 0.11, "CCSD(T)": 0.334, "ZBL": 13.52, "Kr–C": 10.26, "Molière": 14.1}, {"distance_Å": 1.2, "r²SCAN": -1.735, "LDA": -2.384, "PBE0": -1.531, "ωB97M-V": -1.564, "Hartree–Fock": 0.079, "MP2": -1.953, "CCSD(T)": -1.778, "ZBL": 9.534, "Kr–C": 7.057, "Molière": 9.634}, {"distance_Å": 1.3, "r²SCAN": -2.911, "LDA": -3.558, "PBE0": -2.7, "ωB97M-V": -2.742, "Hartree–Fock": -1.125, "MP2": -3.031, "CCSD(T)": -2.928, "ZBL": 6.823, "Kr–C": 4.91, "Molière": 6.628}], "closest_approach": {"about": "The turning point of a head-on collision with that energy in the centre-of-mass frame, by interpolating each method's energies.", "values": [{"energy_eV": 1, "distance_Å": {"r²SCAN": 1.08, "LDA": 1.06, "PBE0": 1.086, "ωB97M-V": 1.085, "Hartree–Fock": 1.15, "MP2": 1.07, "CCSD(T)": 1.077, "ZBL": 1.96, "Kr–C": 1.765, "Molière": 1.828}, "formulas'_errors_in_%_of_r²SCAN's_distance": {"ZBL": 81.5, "Kr–C": 63.4, "Molière": 69.3}, "of_the_methods_but_Hartree–Fock": {"spread_in_%_of_r²SCAN's_distance": 2.4, "against_ZBL": "all stop the atoms closer together"}}, {"energy_eV": 3, "distance_Å": {"r²SCAN": 1.025, "LDA": 1.01, "PBE0": 1.029, "ωB97M-V": 1.029, "Hartree–Fock": 1.074, "MP2": 1.016, "CCSD(T)": 1.022, "ZBL": 1.564, "Kr–C": 1.44, "Molière": 1.517}, "formulas'_errors_in_%_of_r²SCAN's_distance": {"ZBL": 52.6, "Kr–C": 40.5, "Molière": 48.1}, "of_the_methods_but_Hartree–Fock": {"spread_in_%_of_r²SCAN's_distance": 1.9, "against_ZBL": "all stop the atoms closer together"}}, {"energy_eV": 10, "distance_Å": {"r²SCAN": 0.904, "LDA": 0.896, "PBE0": 0.906, "ωB97M-V": 0.906, "Hartree–Fock": 0.928, "MP2": 0.899, "CCSD(T)": 0.902, "ZBL": 1.186, "Kr–C": 1.107, "Molière": 1.19}, "formulas'_errors_in_%_of_r²SCAN's_distance": {"ZBL": 31.2, "Kr–C": 22.5, "Molière": 31.7}, "of_the_methods_but_Hartree–Fock": {"spread_in_%_of_r²SCAN's_distance": 1.1, "against_ZBL": "all stop the atoms closer together"}}, {"energy_eV": 30, "distance_Å": {"r²SCAN": 0.742, "LDA": 0.739, "PBE0": 0.742, "ωB97M-V": 0.742, "Hartree–Fock": 0.75, "MP2": 0.739, "CCSD(T)": 0.74, "ZBL": 0.888, "Kr–C": 0.834, "Molière": 0.908}, "formulas'_errors_in_%_of_r²SCAN's_distance": {"ZBL": 19.8, "Kr–C": 12.5, "Molière": 22.5}, "of_the_methods_but_Hartree–Fock": {"spread_in_%_of_r²SCAN's_distance": 0.5, "against_ZBL": "all stop the atoms closer together"}}, {"energy_eV": 100, "distance_Å": {"r²SCAN": 0.543, "LDA": 0.542, "PBE0": 0.544, "ωB97M-V": 0.543, "Hartree–Fock": 0.546, "MP2": 0.542, "CCSD(T)": 0.543, "ZBL": 0.615, "Kr–C": 0.582, "Molière": 0.627}, "formulas'_errors_in_%_of_r²SCAN's_distance": {"ZBL": 13.2, "Kr–C": 7.0, "Molière": 15.4}, "of_the_methods_but_Hartree–Fock": {"spread_in_%_of_r²SCAN's_distance": 0.2, "against_ZBL": "all stop the atoms closer together"}}, {"energy_eV": 300, "distance_Å": {"r²SCAN": 0.3744, "LDA": 0.3741, "PBE0": 0.3744, "ωB97M-V": 0.3744, "Hartree–Fock": 0.375, "MP2": 0.3739, "CCSD(T)": 0.3741, "ZBL": 0.4159, "Kr–C": 0.3952, "Molière": 0.4097}, "formulas'_errors_in_%_of_r²SCAN's_distance": {"ZBL": 11.1, "Kr–C": 5.6, "Molière": 9.4}, "of_the_methods_but_Hartree–Fock": {"spread_in_%_of_r²SCAN's_distance": 0.1, "against_ZBL": "all stop the atoms closer together"}}, {"energy_eV": 1000, "distance_Å": {"r²SCAN": 0.2251, "LDA": 0.2251, "PBE0": 0.2251, "ωB97M-V": 0.2251, "Hartree–Fock": 0.2251, "MP2": 0.225, "CCSD(T)": 0.225, "ZBL": 0.2504, "Kr–C": 0.2376, "Molière": 0.2355}, "formulas'_errors_in_%_of_r²SCAN's_distance": {"ZBL": 11.2, "Kr–C": 5.5, "Molière": 4.6}, "of_the_methods_but_Hartree–Fock": {"spread_in_%_of_r²SCAN's_distance": 0.1, "against_ZBL": "all stop the atoms closer together"}}, {"energy_eV": 3000, "distance_Å": {"r²SCAN": 0.1313, "LDA": 0.1313, "PBE0": 0.1313, "ωB97M-V": 0.1313, "Hartree–Fock": 0.1313, "MP2": 0.1313, "CCSD(T)": 0.1313, "ZBL": 0.1424, "Kr–C": 0.1355, "Molière": 0.1323}, "formulas'_errors_in_%_of_r²SCAN's_distance": {"ZBL": 8.5, "Kr–C": 3.2, "Molière": 0.8}, "of_the_methods_but_Hartree–Fock": {"spread_in_%_of_r²SCAN's_distance": 0.0, "against_ZBL": "all stop the atoms closer together"}}]}, "momentum_transfer_cross_section": {"about": "The classical scattering integral of 1 − cos θ over the impact area, at that energy in the centre-of-mass frame, by our own quadrature. A calculated curve counts only where it's positive, so the pair's attraction is left out. The nuclear stopping is the energy that the moving atom loses to one at rest, integrated over the impact area, and so is that area times half its loss in a head-on collision. It's for the elements' mean masses, and leaves out electronic stopping.", "values": [{"energy_eV": 100, "area_Å²": {"r²SCAN": 1.16, "LDA": 1.16, "PBE0": 1.16, "ωB97M-V": 1.16, "Hartree–Fock": 1.17, "MP2": 1.16, "CCSD(T)": 1.16, "ZBL": 1.52, "Kr–C": 1.35, "Molière": 1.6}, "formulas'_errors_in_%_of_r²SCAN's_area": {"ZBL": 30.7, "Kr–C": 16.4, "Molière": 37.4}, "nuclear_stopping": {"H on Pt": {"energy_in_the_laboratory_eV": 101, "eV_Å²": {"r²SCAN": 1.2, "ZBL": 1.56}}, "Pt on H": {"energy_in_the_laboratory_eV": 19454, "eV_Å²": {"r²SCAN": 231.0, "ZBL": 302.0}}}}, {"energy_eV": 300, "area_Å²": {"r²SCAN": 0.593, "LDA": 0.592, "PBE0": 0.593, "ωB97M-V": 0.593, "Hartree–Fock": 0.595, "MP2": 0.591, "CCSD(T)": 0.592, "ZBL": 0.731, "Kr–C": 0.658, "Molière": 0.739}, "formulas'_errors_in_%_of_r²SCAN's_area": {"ZBL": 23.4, "Kr–C": 11.1, "Molière": 24.8}, "nuclear_stopping": {"H on Pt": {"energy_in_the_laboratory_eV": 302, "eV_Å²": {"r²SCAN": 1.83, "ZBL": 2.26}}, "Pt on H": {"energy_in_the_laboratory_eV": 58361, "eV_Å²": {"r²SCAN": 354.0, "ZBL": 437.0}}}}, {"energy_eV": 1000, "area_Å²": {"r²SCAN": 0.233, "LDA": 0.233, "PBE0": 0.233, "ωB97M-V": 0.233, "Hartree–Fock": 0.233, "MP2": 0.232, "CCSD(T)": 0.232, "ZBL": 0.287, "Kr–C": 0.259, "Molière": 0.265}, "formulas'_errors_in_%_of_r²SCAN's_area": {"ZBL": 23.4, "Kr–C": 11.3, "Molière": 14.1}, "nuclear_stopping": {"H on Pt": {"energy_in_the_laboratory_eV": 1005, "eV_Å²": {"r²SCAN": 2.39, "ZBL": 2.95}}, "Pt on H": {"energy_in_the_laboratory_eV": 194536, "eV_Å²": {"r²SCAN": 463.0, "ZBL": 571.0}}}}, {"energy_eV": 3000, "area_Å²": {"r²SCAN": 0.086, "LDA": 0.086, "PBE0": 0.086, "ωB97M-V": 0.086, "Hartree–Fock": 0.086, "MP2": 0.0859, "CCSD(T)": 0.0859, "ZBL": 0.104, "Kr–C": 0.0935, "Molière": 0.0908}, "formulas'_errors_in_%_of_r²SCAN's_area": {"ZBL": 20.6, "Kr–C": 8.7, "Molière": 5.6}, "nuclear_stopping": {"H on Pt": {"energy_in_the_laboratory_eV": 3016, "eV_Å²": {"r²SCAN": 2.65, "ZBL": 3.2}}, "Pt on H": {"energy_in_the_laboratory_eV": 583607, "eV_Å²": {"r²SCAN": 513.0, "ZBL": 619.0}}}}]}, "electronic_states": {"about": "In r²SCAN. The screening is the energy as a share of the bare nuclei's repulsion. The spin is the excess of electrons with one spin over those with the other, or 2S. Where S² is well over S(S + 1), the determinant mixes several spin states, and its spin needn't be the true ground state's. Other methods' spins are given where their lowest configuration's differs. A dipole is positive if the second atom's end is. The next configuration's energy is over the lowest's, and is given only where one that was run lies within 1 eV. It has to differ in its numbers of σ, π, δ or φ electrons, or of doubly filled orbitals.", "values": [{"distance_Å": 0.07, "screening": 0.526, "electrons": "27 σ, 32 π, 16 δ, 4 φ", "spin": 1, "S²": 0.75, "highest_filled_level_eV": -6.2, "dipole_D": 0.03, "starts_tried": 7}, {"distance_Å": 0.1, "screening": 0.427, "electrons": "27 σ, 32 π, 16 δ, 4 φ", "spin": 1, "S²": 0.75, "highest_filled_level_eV": -6.22, "dipole_D": 0.03, "starts_tried": 8}, {"distance_Å": 0.125, "screening": 0.365, "electrons": "27 σ, 32 π, 16 δ, 4 φ", "spin": 1, "S²": 0.75, "highest_filled_level_eV": -6.23, "dipole_D": 0.03, "starts_tried": 8}, {"distance_Å": 0.15, "screening": 0.312, "electrons": "27 σ, 32 π, 16 δ, 4 φ", "spin": 1, "S²": 0.75, "highest_filled_level_eV": -6.24, "dipole_D": 0.04, "starts_tried": 8}, {"distance_Å": 0.2, "screening": 0.231, "electrons": "27 σ, 32 π, 16 δ, 4 φ", "spin": 1, "S²": 0.75, "highest_filled_level_eV": -6.25, "dipole_D": 0.07, "starts_tried": 8}, {"distance_Å": 0.25, "screening": 0.176, "electrons": "27 σ, 32 π, 16 δ, 4 φ", "spin": 1, "S²": 0.75, "highest_filled_level_eV": -6.26, "dipole_D": 0.11, "starts_tried": 8}, {"distance_Å": 0.3, "screening": 0.138, "electrons": "27 σ, 32 π, 16 δ, 4 φ", "spin": 1, "S²": 0.75, "highest_filled_level_eV": -6.13, "dipole_D": 0.17, "next_configuration_eV": 0.95, "starts_tried": 8}, {"distance_Å": 0.35, "screening": 0.111, "electrons": "27 σ, 32 π, 16 δ, 4 φ", "spin": 1, "S²": 0.75, "highest_filled_level_eV": -5.95, "dipole_D": 0.23, "next_configuration_eV": 0.74, "starts_tried": 8}, {"distance_Å": 0.4, "screening": 0.0897, "electrons": "27 σ, 32 π, 16 δ, 4 φ", "spin": 1, "S²": 0.75, "highest_filled_level_eV": -5.75, "dipole_D": 0.27, "next_configuration_eV": 0.54, "starts_tried": 8}, {"distance_Å": 0.45, "screening": 0.0724, "electrons": "27 σ, 32 π, 16 δ, 4 φ", "spin": 1, "S²": 0.75, "highest_filled_level_eV": -5.59, "dipole_D": 0.3, "next_configuration_eV": 0.37, "starts_tried": 8}, {"distance_Å": 0.5, "screening": 0.0584, "electrons": "27 σ, 32 π, 16 δ, 4 φ", "spin": 1, "S²": 0.75, "highest_filled_level_eV": -5.45, "dipole_D": 0.31, "next_configuration_eV": 0.23, "starts_tried": 8}, {"distance_Å": 0.6, "screening": 0.0378, "electrons": "27 σ, 32 π, 16 δ, 4 φ", "spin": 1, "S²": 0.75, "highest_filled_level_eV": -5.28, "dipole_D": 0.35, "next_configuration_eV": 0.06, "starts_tried": 8}, {"distance_Å": 0.7, "screening": 0.0241, "electrons": "28 σ, 32 π, 15 δ, 4 φ", "spin": 1, "S²": 0.75, "highest_filled_level_eV": -6.44, "dipole_D": 0.58, "next_configuration_eV": 0.02, "starts_tried": 8}, {"distance_Å": 0.8, "screening": 0.0148, "electrons": "28 σ, 32 π, 15 δ, 4 φ", "spin": 1, "S²": 0.75, "highest_filled_level_eV": -6.37, "dipole_D": 0.66, "next_configuration_eV": 0.05, "starts_tried": 8}, {"distance_Å": 0.9, "screening": 0.00825, "electrons": "28 σ, 32 π, 15 δ, 4 φ", "spin": 1, "S²": 0.75, "highest_filled_level_eV": -6.3, "dipole_D": 0.75, "next_configuration_eV": 0.05, "starts_tried": 9}, {"distance_Å": 1.0, "screening": 0.00365, "electrons": "28 σ, 32 π, 15 δ, 4 φ", "spin": 1, "S²": 0.75, "highest_filled_level_eV": -6.23, "dipole_D": 0.83, "next_configuration_eV": 0.04, "starts_tried": 9}, {"distance_Å": 1.1, "screening": 0.0004, "electrons": "28 σ, 32 π, 15 δ, 4 φ", "spin": 1, "S²": 0.75, "highest_filled_level_eV": -6.16, "dipole_D": 0.91, "next_configuration_eV": 0.04, "starts_tried": 9}, {"distance_Å": 1.2, "screening": -0.00185, "electrons": "28 σ, 32 π, 15 δ, 4 φ", "spin": 1, "S²": 0.75, "highest_filled_level_eV": -6.11, "dipole_D": 0.97, "next_configuration_eV": 0.03, "starts_tried": 9}, {"distance_Å": 1.3, "screening": -0.00337, "electrons": "28 σ, 32 π, 15 δ, 4 φ", "spin": 1, "S²": 0.75, "highest_filled_level_eV": -6.05, "dipole_D": 1.02, "next_configuration_eV": 0.04, "starts_tried": 12}]}, "convergence_with_the_basis": [{"distance_Å": 0.125, "r²SCAN_eV": {"double_zeta": 3278.3, "triple_zeta": 3276.6, "quadruple_zeta": 3276.3}, "triple_over_quadruple_in_%": 0.0}, {"distance_Å": 0.4, "r²SCAN_eV": {"double_zeta": 252.4, "triple_zeta": 251.7, "quadruple_zeta": 251.4}, "triple_over_quadruple_in_%": 0.1}, {"distance_Å": 0.7, "r²SCAN_eV": {"double_zeta": 38.89, "triple_zeta": 38.71, "quadruple_zeta": 38.51}, "triple_over_quadruple_in_%": 0.5}, {"distance_Å": 1.0, "r²SCAN_eV": {"double_zeta": 4.176, "triple_zeta": 4.098, "quadruple_zeta": 4.065}, "triple_over_quadruple_in_%": 0.8}], "against_VASP": {"about": "How close VASP's PAW files can come. These are other runs than those above: r²SCAN without spin and with Fermi smearing of 0.3 eV, for the pair and its atoms, so that both codes treat spin and occupations alike. The values are free energies. VASP had its PBE-made files, a cubic box of 11 Å and the stated cutoff. Its error is against PySCF with all electrons, and includes those of its frozen cores, its overlapping spheres, its cutoff and its box, and that of PySCF's basis. The box's reached 3.5% in tests with Cs, at 3 eV. VASP's error is given as a percentage only where the all-electron repulsion is over 3 eV. A null is a run that didn't converge or finish, as VASP's may not where its spheres overlap far.", "values": [{"distance_Å": 0.45, "all_electrons_eV": 179.8, "VASP_eV": {"H and Pt at 400 eV": 126.5, "H and Pt_pv at 400 eV": 173.0, "H_h_GW and Pt_sv_GW at 900 eV": 169.3}, "error_in_%": {"H and Pt at 400 eV": -29.6, "H and Pt_pv at 400 eV": -3.8, "H_h_GW and Pt_sv_GW at 900 eV": -5.8}}, {"distance_Å": 0.5, "all_electrons_eV": 130.2, "VASP_eV": {"H and Pt at 400 eV": 98.38, "H and Pt_pv at 400 eV": 131.1, "H_h_GW and Pt_sv_GW at 900 eV": 126.9}, "error_in_%": {"H and Pt at 400 eV": -24.5, "H and Pt_pv at 400 eV": 0.7, "H_h_GW and Pt_sv_GW at 900 eV": -2.5}}, {"distance_Å": 0.6, "all_electrons_eV": 69.8, "VASP_eV": {"H and Pt at 400 eV": 59.12, "H and Pt_pv at 400 eV": 74.38, "H_h_GW and Pt_sv_GW at 900 eV": 71.2}, "error_in_%": {"H and Pt at 400 eV": -15.3, "H and Pt_pv at 400 eV": 6.6, "H_h_GW and Pt_sv_GW at 900 eV": 2.0}}, {"distance_Å": 0.7, "all_electrons_eV": 37.72, "VASP_eV": {"H and Pt at 400 eV": 34.57, "H and Pt_pv at 400 eV": 40.82, "H_h_GW and Pt_sv_GW at 900 eV": 39.26}, "error_in_%": {"H and Pt at 400 eV": -8.4, "H and Pt_pv at 400 eV": 8.2, "H_h_GW and Pt_sv_GW at 900 eV": 4.1}}, {"distance_Å": 0.8, "all_electrons_eV": 19.77, "VASP_eV": {"H and Pt at 400 eV": 19.03, "H and Pt_pv at 400 eV": 21.14, "H_h_GW and Pt_sv_GW at 900 eV": 20.7}, "error_in_%": {"H and Pt at 400 eV": -3.8, "H and Pt_pv at 400 eV": 6.9, "H_h_GW and Pt_sv_GW at 900 eV": 4.7}}, {"distance_Å": 0.9, "all_electrons_eV": 9.343, "VASP_eV": {"H and Pt at 400 eV": 9.24, "H and Pt_pv at 400 eV": 9.764, "H_h_GW and Pt_sv_GW at 900 eV": 9.759}, "error_in_%": {"H and Pt at 400 eV": -1.1, "H and Pt_pv at 400 eV": 4.5, "H_h_GW and Pt_sv_GW at 900 eV": 4.5}}, {"distance_Å": 1.0, "all_electrons_eV": 3.15, "VASP_eV": {"H and Pt at 400 eV": 3.17, "H and Pt_pv at 400 eV": 3.234, "H_h_GW and Pt_sv_GW at 900 eV": 3.28}, "error_in_%": {"H and Pt at 400 eV": 0.6, "H and Pt_pv at 400 eV": 2.6, "H_h_GW and Pt_sv_GW at 900 eV": 4.1}}, {"distance_Å": 1.1, "all_electrons_eV": -0.534, "VASP_eV": {"H and Pt at 400 eV": -0.497, "H and Pt_pv at 400 eV": -0.517, "H_h_GW and Pt_sv_GW at 900 eV": -0.508}}, {"distance_Å": 1.2, "all_electrons_eV": -2.675, "VASP_eV": {"H and Pt at 400 eV": -2.632, "H and Pt_pv at 400 eV": -2.655, "H_h_GW and Pt_sv_GW at 900 eV": -2.667}}, {"distance_Å": 1.3, "all_electrons_eV": -3.846, "VASP_eV": {"H and Pt at 400 eV": -3.802, "H and Pt_pv at 400 eV": -3.825, "H_h_GW and Pt_sv_GW at 900 eV": -3.836}}, {"distance_Å": 1.4, "all_electrons_eV": -4.407, "VASP_eV": {"H and Pt at 400 eV": -4.366, "H and Pt_pv at 400 eV": -4.39, "H_h_GW and Pt_sv_GW at 900 eV": -4.393}}, {"distance_Å": 1.5, "all_electrons_eV": -4.583, "VASP_eV": {"H and Pt at 400 eV": -4.548, "H and Pt_pv at 400 eV": -4.571, "H_h_GW and Pt_sv_GW at 900 eV": -4.566}}, {"distance_Å": 1.6, "all_electrons_eV": -4.521, "VASP_eV": {"H and Pt at 400 eV": -4.492, "H and Pt_pv at 400 eV": -4.51, "H_h_GW and Pt_sv_GW at 900 eV": -4.503}}]}, "run_times": ["a free atom's levels in PySCF, in r²SCAN and then Hartree–Fock, to choose its frozen core, 2 runs (1 atoms): 2 to 10 s each on 16 vCPUs (AMD EPYC).", "all-electron runs of a free atom in PySCF: a search of its configurations in r²SCAN, and then LDA, PBE0, ωB97M-V, Hartree–Fock, MP2 and CCSD(T), 2 runs (1 atoms): 9 to 346 s each on 16 vCPUs (AMD EPYC).", "all-electron runs of the pair at each distance in PySCF: a search of its configurations in r²SCAN, and then LDA, PBE0, ωB97M-V, Hartree–Fock, MP2 and CCSD(T) (2 atoms): 1,723 s on 32 vCPUs (AMD EPYC).", "a search of the pair's configurations, in all-electron Hartree–Fock in PySCF (2 atoms): 542 s on 16 vCPUs (Intel Xeon).", "all-electron runs of a free atom in PySCF, from each high-spin filling of its s and d orbitals: r²SCAN, LDA, PBE0, ωB97M-V, Hartree–Fock, MP2 and CCSD(T) (1 atoms): 615 s on 16 vCPUs (AMD EPYC).", "all-electron r²SCAN single points without spin in PySCF, of the pair and its atoms (2 atoms): 75 s on 16 vCPUs (AMD EPYC)."]}